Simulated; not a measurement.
{"material": "amorphous Nb₅₃Si₂₄Ti₂₃ oxide", "family": "optical oxide films and glasses", "design": {"base": "Nb", "second": "Ti", "second_percent": 23, "third": "Si", "third_percent": 24, "fourth": null, "fourth_percent": 0}, "nominal_atomic_percent": {"Nb": 16.23, "O": 69.37, "Si": 7.35, "Ti": 7.04}, "method": "One cell of this glass, which learned potentials quenched from the melt and DFT then relaxed. One cell's values scatter about the glass's. Springs kept the hot anions from pairing. So fast a quench leaves more disorder than a real glass has, and the composition may really crystallise or unmix. VASP then calculated the cells in r²SCAN+rVV10 at one k-point, without spin. A cell counts as relaxed if no force is over 0.15 eV/Å. A learned potential proposes how the ions follow a strain or a field, and directions in which it slides are pinned. That can leave one cell's modulus a fifth too high. The moduli are Voigt's averages, an upper bound. Neighbours are counted within 1.32 times the cation's usual distance to its three nearest anions, and their means are over the cations. The mean bond length averages each kind of bond's median. The formation energy is from the elements' crystals and molecules, whose runs had their own cutoff and k-meshes, with no correction. The electrons' responses are plain r²SCAN's. The spectrum is of independent electrons on a finer mesh, with the empty bands raised by HSE06's shift. Tauc's line is fitted where α is 30,000 to 200,000 per cm, and no gap is given where it ends well below the cells' lowest transitions. The index is at 633 nm, from ε∞ in a finite field, with that spectrum's dispersion.", "check_against_measurements": {"summary": "Against measurements on dense films and bulk glasses of oxides and oxynitrides, this method's mean error, and its root-mean-square error in a change, were: density 1% low and 5% (45 cases); Young's modulus 18% low and 21% (29 cases); index 1% high and 3% (34 cases); dielectric constant κ 3% low and 37% (76 cases); Tauc gap 13% low and 23% (31 cases, and 1 with no value). Over amorphous materials of all sorts, they were 1% high and 2% for 50 bond lengths, and 1% high and 13% for 53 coordination numbers. No formation energy or thermal conductivity was compared.", "properties": {"density": {"bar": "met", "least_change_taken_as_resolved": "12%"}, "Young's modulus": {"bar": "missed, with an error in a change of 21% (23% among films), against a bar of 11% and 64% for predicting no change", "least_change_taken_as_resolved": "26%"}, "refractive index": {"bar": "missed, with an error in a change of 4.1% among films, against a bar of 3.5% and 19% for predicting no change", "least_change_taken_as_resolved": "7%"}, "dielectric constant κ": {"bar": "missed, with an error in a change of 37% (45% among films), against a bar of 15% and 90% for predicting no change", "least_change_taken_as_resolved": "57%"}, "Tauc gap": {"bar": "missed, with an error in a change of 23%, against a bar of 9% and 39% for predicting no change", "least_change_taken_as_resolved": "26%"}, "mean bond length": {"bar": "missed, with an error in a change of 2.7% among films, against a bar of 2% and 22% for predicting no change", "least_change_taken_as_resolved": "4%"}, "mean coordination number": {"bar": "missed, with an error in a change of 13% (15% among films), against a bar of 10% and 69% for predicting no change", "least_change_taken_as_resolved": "17%"}}}, "atoms_in_the_cell": {"Nb": 16, "O": 70, "Si": 8, "Ti": 7}, "density_g_per_cm3": 3.588, "youngs_modulus_gpa": 74.938, "mean_coordination": 5.0, "mean_bond_length_angstrom": 1.861, "formation_energy_ev_per_atom": -2.943, "static_dielectric_constant": 15.483, "refractive_index": 2.001, "tauc_gap_ev": 4.35, "bulk_modulus_gpa": 58.479, "shear_modulus_gpa": 29.127, "electronic_dielectric_constant": 3.813, "hse06_gap_between_levels_at_gamma_ev": 4.345, "failures": [], "structure_from_the_learned_potential": {"cubic_cell_side_angstrom": 11.348, "positions_angstrom": {"Nb": [[11.116, 1.459, 7.766], [8.706, 11.109, 9.447], [5.801, 1.62, 4.112], [1.483, 9.501, 8.323], [7.109, 9.962, 3.55], [8.202, 7.148, 8.554], [7.154, 8.324, 0.261], [1.751, 4.265, 0.145], [3.256, 4.262, 3.144], [6.794, 2.539, 10.574], [4.074, 10.047, 5.752], [6.788, 3.908, 7.434], [1.021, 10.825, 0.359], [10.35, 2.215, 11.117], [10.299, 8.327, 11.181], [9.719, 9.559, 6.333]], "O": [[10.886, 9.767, 0.967], [9.287, 1.058, 8.006], [7.016, 2.422, 2.954], [6.984, 9.582, 1.727], [2.196, 10.28, 1.763], [0.746, 0.038, 8.313], [0.319, 7.167, 0.534], [6.23, 2.043, 7.488], [9.603, 2.321, 4.562], [1.971, 5.556, 10.244], [2.552, 0.024, 10.6], [1.899, 4.034, 4.482], [10.84, 4.678, 5.263], [8.733, 4.329, 2.867], [8.515, 7.777, 6.56], [6.427, 7.929, 8.027], [3.844, 1.459, 8.354], [8.051, 5.386, 7.992], [0.027, 9.042, 7.308], [7.129, 3.572, 0.764], [6.298, 6.66, 5.584], [5.652, 9.674, 4.843], [4.23, 5.831, 2.652], [10.285, 8.496, 4.858], [1.733, 5.412, 1.86], [3.322, 8.93, 9.343], [0.711, 9.454, 10.138], [1.694, 7.923, 2.75], [0.581, 2.482, 6.336], [10.205, 0.341, 10.446], [6.38, 3.837, 9.411], [6.072, 7.102, 1.231], [11.301, 3.879, 0.201], [5.929, 9.181, 10.361], [7.174, 1.193, 5.268], [10.39, 11.309, 5.904], [3.657, 7.006, 0.23], [8.632, 9.585, 10.686], [7.166, 0.654, 9.933], [5.29, 4.728, 7.022], [2.603, 10.302, 7.038], [8.772, 2.666, 10.239], [4.56, 0.735, 5.819], [5.601, 0.125, 3.15], [0.913, 6.942, 5.637], [5.373, 10.742, 7.815], [0.518, 1.198, 0.74], [4.497, 3.122, 3.965], [9.881, 7.51, 9.425], [8.521, 11.247, 3.22], [4.37, 8.526, 6.828], [8.799, 9.756, 8.1], [3.393, 6.317, 6.139], [7.716, 3.809, 5.793], [11.248, 2.511, 9.251], [5.069, 1.816, 10.995], [8.939, 7.626, 0.848], [4.449, 6.563, 8.794], [2.465, 2.901, 10.439], [2.969, 3.343, 1.614], [8.178, 10.214, 5.399], [9.289, 2.22, 1.387], [7.636, 8.164, 3.909], [4.176, 8.495, 2.347], [1.453, 4.839, 7.023], [10.966, 6.444, 2.98], [2.927, 9.744, 4.274], [1.851, 7.324, 8.135], [8.867, 6.068, 4.808], [7.391, 6.964, 10.195]], "Si": [[1.899, 6.392, 6.786], [0.886, 3.961, 5.776], [2.751, 9.141, 2.772], [8.104, 3.145, 1.996], [4.504, 7.08, 1.601], [7.763, 7.195, 5.204], [5.04, 0.951, 7.405], [0.849, 6.773, 2.004]], "Ti": [[3.499, 1.469, 10.135], [3.108, 7.054, 9.774], [5.149, 9.096, 8.717], [9.122, 4.059, 4.633], [8.92, 0.632, 4.826], [10.713, 6.737, 4.712], [4.998, 6.701, 6.88]]}}, "structure_relaxed_by_dft": {"cubic_cell_side_angstrom": 11.358, "positions_angstrom": {"Nb": [[11.101, 1.525, 7.839], [8.764, 11.233, 9.586], [5.82, 1.643, 4.108], [1.467, 9.552, 8.305], [7.143, 10.004, 3.553], [8.182, 7.11, 8.553], [7.158, 8.325, 0.265], [1.754, 4.319, 0.145], [3.249, 4.267, 3.138], [6.796, 2.276, 10.581], [4.073, 10.029, 5.727], [6.821, 3.861, 7.408], [0.954, 10.78, 0.318], [10.529, 2.083, 11.299], [10.318, 8.317, 11.152], [9.721, 9.649, 6.378]], "O": [[10.921, 9.695, 1.028], [9.292, 1.201, 8.04], [7.07, 2.428, 2.965], [7.024, 9.579, 1.731], [2.213, 10.251, 1.667], [0.715, 0.041, 8.283], [0.29, 7.129, 0.512], [6.121, 2.055, 7.392], [9.587, 2.397, 4.53], [1.95, 5.59, 10.219], [2.421, 0.044, 10.505], [1.899, 4.019, 4.495], [10.847, 4.736, 5.24], [8.656, 4.435, 2.858], [8.492, 7.898, 6.618], [6.412, 7.912, 8.052], [3.757, 1.466, 8.307], [8.093, 5.373, 7.958], [0.015, 9.048, 7.304], [7.232, 3.39, 0.688], [6.321, 6.688, 5.623], [5.659, 9.697, 4.829], [4.223, 5.833, 2.642], [10.279, 8.555, 4.89], [1.708, 5.427, 1.882], [3.324, 8.984, 9.341], [0.704, 9.376, 10.152], [1.668, 7.946, 2.721], [0.504, 2.564, 6.402], [10.525, 0.209, 10.517], [6.752, 3.611, 9.379], [6.059, 7.11, 1.209], [11.336, 3.863, 0.226], [5.929, 9.15, 10.371], [7.195, 1.214, 5.273], [10.381, 0.039, 5.929], [3.618, 7.036, 0.242], [8.671, 9.662, 10.736], [6.987, 0.431, 9.778], [5.325, 4.762, 7.164], [2.598, 10.303, 7.008], [8.753, 1.866, 10.498], [4.512, 0.717, 5.762], [5.646, 0.149, 3.132], [0.973, 7.002, 5.584], [5.293, 10.747, 7.759], [0.575, 1.186, 0.918], [4.513, 3.13, 3.933], [9.852, 7.552, 9.394], [8.574, 11.277, 3.204], [4.375, 8.521, 6.834], [8.913, 9.987, 8.151], [3.43, 6.302, 6.147], [7.683, 3.855, 5.739], [11.212, 2.507, 9.398], [5.005, 1.751, 10.968], [8.942, 7.603, 0.788], [4.424, 6.611, 8.842], [2.437, 2.929, 10.438], [2.967, 3.367, 1.591], [8.189, 10.272, 5.395], [9.466, 2.328, 1.527], [7.652, 8.205, 3.934], [4.174, 8.501, 2.351], [1.436, 4.901, 7.013], [10.928, 6.499, 2.979], [2.917, 9.759, 4.244], [1.865, 7.38, 8.105], [8.9, 6.14, 4.901], [7.393, 6.951, 10.204]], "Si": [[1.924, 6.44, 6.762], [0.865, 4.009, 5.774], [2.74, 9.151, 2.74], [8.156, 3.16, 2.009], [4.492, 7.088, 1.602], [7.778, 7.265, 5.249], [4.953, 0.947, 7.354], [0.815, 6.785, 2.005]], "Ti": [[3.42, 1.474, 10.095], [3.075, 7.099, 9.799], [5.134, 9.115, 8.725], [9.113, 4.14, 4.603], [8.943, 0.693, 4.806], [10.738, 6.817, 4.721], [5.024, 6.7, 6.921]]}}, "run_times": ["melt and quench on the learned potential PET-MAD-S 1.6 (with VASP's single points, to correct its pressure), 6 runs (98 to 101 atoms): 3,197 to 6,183 s each on 4 vCPUs (AMD EPYC, Intel Xeon).", "r²SCAN+rVV10 relaxation in VASP, 6 runs (98 to 101 atoms): 350 to 4,234 s each on 16 vCPUs (AMD EPYC, Intel Xeon).", "r²SCAN response to a field in VASP, 4 runs (98 to 101 atoms): 1,485 to 3,990 s each on 16 vCPUs (AMD EPYC, Intel Xeon).", "r²SCAN+rVV10 force constants in VASP, 4 runs (98 to 101 atoms): 607 to 832 s each on 16 vCPUs (AMD EPYC, Intel Xeon).", "r²SCAN+rVV10 elastic constants in VASP, 6 runs (98 to 101 atoms): 972 to 1,592 s each on 16 vCPUs (AMD EPYC, Intel Xeon).", "HSE06 levels in VASP, 4 runs (98 to 101 atoms): 172 to 304 s each on 16 vCPUs (AMD EPYC, Intel Xeon).", "r²SCAN optical spectrum in VASP, 4 runs (98 to 101 atoms): 539 to 1,263 s each on 16 vCPUs (AMD EPYC, Intel Xeon).", "r²SCAN response to a field in VASP (again, by damped steps, as the Born charges had missed their sum rule) (98 atoms): 5,370 s on 16 vCPUs (AMD EPYC)."]}